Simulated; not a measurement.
{"formula": "Tl3AsS4", "space_group": "Pnma", "property": "relaxed structure and ground state", "method": {"name": "HSEsol", "program": "dft", "in_general": "The crystal is relaxed with density functional theory in a plane-wave PAW code, using HSEsol, a hybrid of PBEsol with a quarter of exact exchange at short range, with spin. DFT starts from a learned potential's guess (PET-MAD or PET-OMat) where that lies near the starting structure, and from the starting structure too where the guess goes far. A few collinear magnetic orders are tried wherever a moment survives, and the relaxation keeps the starting symmetry unless such an order lowers it. All this is at 0 K, for perfectly ordered crystals, without zero-point energy, spin–orbit coupling, a Hubbard U or long-range dispersion forces. Here r²SCAN relaxes each crystal first and searches its magnetic orders. HSEsol then relaxes it again on a coarser k-mesh, and its energy is corrected to the usual mesh by the change that r²SCAN shows between the two. In HSE06, where we tested it, that leaves an error of about 2 meV per atom in an insulator, and up to 20 in a metal. Where both functionals give a crystal no moments and a gap of over 0.15 eV, and r²SCAN shows that the coarser mesh displaces its structure, that is corrected in the same way.", "caveats": ["Spin–orbit coupling, which is left out, may narrow this gap. In our tests on 202 insulators with thallium, pooled over methods from PBE and r²SCAN to hybrids and G₀W₀, it took 0.15 eV off the gap in the median, and up to 1.0.", "HSEsol keeps HSE06's screening length, which HSE06's authors chose partly by its agreement with 13 solids' measured band gaps, and this crystal may have been among them."]}, "values": {"volume_Å3_per_atom": 27.19, "density_g_per_cm3": 6.23, "formation_energy_eV_per_atom": -0.317, "band_gap_eV": 2.22, "least_direct_gap_eV": 2.27, "magnetic_order": "none"}, "structure": {"cell": {"a": 8.906, "b": 10.768, "c": 9.072}, "sites": [["Tl", "4c", 0.1048, 0.25, 0.1097], ["Tl", "8d", 0.0684, 0.5514, 0.3051], ["As", "4c", 0.2193, 0.25, 0.5274], ["S", "4c", 0.1923, 0.25, 0.7662], ["S", "4c", 0.4969, 0.25, 0.0664], ["S", "8d", 0.1557, 0.5866, 0.9658]], "relaxed_in": "HSEsol", "starting_structure": "a measured one from the Crystallography Open Database", "before_relaxation": {"space_group": "Pnma", "cell": {"a": 8.894, "b": 10.855, "c": 9.079}, "sites": [["Tl", "4c", 0.1163, 0.25, 0.1094], ["Tl", "8d", 0.0612, 0.5494, 0.3042], ["As", "4c", 0.2193, 0.25, 0.5256], ["S", "4c", 0.194, 0.25, 0.7662], ["S", "4c", 0.496, 0.25, 0.068], ["S", "8d", 0.1557, 0.5869, 0.9646]]}}, "measured": ["Measured at an unlisted temperature: a = 8.894 Å, b = 10.855 Å and c = 9.079 Å (Wilson et al., American Mineralogist 78, 1096, 1993; COD 9001566). The relaxed volume is 0.7% smaller. In the measured cell, the relaxed fractional coordinates put every atom within 0.11 Å of its measured place."], "notes_on_the_results": {"notes": ["Relaxed Tl₃AsS₄: space group Pnma, 32 atoms in the primitive cell, 27.19 Å³ per atom, 6.23 g/cm³", "Neighbours: Tl1 has 5 S at 2.99 to 3.51 Å and 2 Tl at 3.71 Å [2 more S at 3.88 Å]. Tl2 has 7 S at 3.04 to 3.51 Å and 1 Tl at 3.71 Å. As has 4 S (3 at 2.16 and 1 at 2.18 Å) [AsS₄ tetrahedron]. S1 has 1 As at 2.18 Å and 5 Tl (2 at 3.04, 1 at 3.21 and 2 at 3.22 Å). S2 has 1 As at 2.16 Å and 6 Tl (1 at 3.09, 2 at 3.25 and 3 at 3.51 Å). S3 has 1 As at 2.16 Å and 4 Tl at 2.99 to 3.50 Å. The shortest Tl–As distance is 3.65 Å.", "Formation energy: −0.317 eV per atom, from hcp Tl (space group P6_3/mmc), black As (space group Cmce; HSEsol puts this form 19 meV per atom lower than grey As) and orthorhombic S₈ (space group Fddd).", "Magnetism: no moments.", "r²SCAN had relaxed the crystal to 28.54 Å³ per atom.", "Band gap (HSEsol): 2.22 eV, indirect, from the zone-boundary point k = (0, 0, 0.5) to a point near k = (0.17, 0, 0). The least direct gap is 2.27 eV, at a point near k = (0, 0, 0.22). Spin–orbit coupling, which is left out, may narrow this gap. In our tests on 202 insulators with thallium, pooled over methods from PBE and r²SCAN to hybrids and G₀W₀, it took 0.15 eV off the gap in the median, and up to 1.0. On this structure r²SCAN's gap is 1.83 eV, and its least direct gap is 1.89 eV. Here k is in the reciprocal axes of the conventional cell."]}, "run_times": {"this_calculation": ["The learned potential PET-MAD, first guess at the structure, which DFT may not use (32 atoms): 12 s on 4 vCPUs (Intel Xeon).", "r²SCAN single point, 2 runs (32 atoms): 10 s (54 k-points) and 26 s (18 k-points, spin-polarised) on 16 vCPUs.", "r²SCAN single point (32 atoms, 8 k-points): 16 s on 4 vCPUs (AMD EPYC).", "r²SCAN relaxation, 2 runs (32 atoms): 17 s (54 k-points, 2 steps) and 19 s (18 k-points, 7 steps) on 16 vCPUs (AMD EPYC).", "HSEsol relaxation (32 atoms, 8 k-points, 5 steps): 10 min on 32 vCPUs (AMD EPYC).", "r²SCAN single point with band energies, 3 runs (32 atoms, 3×3×3 k-mesh): from 19 s (bands at 49 k-points) to 48 s (bands at 32 k-points) on 16 vCPUs, summing to 94 s.", "HSEsol single point with band energies (32 atoms, 12 k-points, bands at 2 k-points): 2.7 min on 32 vCPUs (AMD EPYC).", "Together these used 7.8 vCPU-hours."]}}